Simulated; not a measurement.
{"formula": "Sc2Ir3Ge", "space_group": "R-3m", "property": "Mössbauer parameters", "of": {"nucleus": "193Ir"}, "method": {"name": "r²SCAN", "program": "dft", "known_error": "These runs use's own PAW data, which differ from the ground state's."}, "notes": ["Spin–orbit coupling is left out, which can move the gradients at and beside Ir. In our tests it moved some heavy elements' by next to nothing, and Bi's in Bi₂Se₃ by over half.", "Where the asymmetry is near 1, the signs and Vzz's axis say little."], "structure": {"cell": {"a": 5.411, "c": 11.639}, "sites": [["Sc", "6c", 0, 0, 0.3734], ["Ir", "9d", 0.5, 0, 0.5], ["Ge", "3a", 0, 0, 0]], "relaxed_in": "r²SCAN", "starting_structure": "a calculated one from the Alexandria database"}, "values": {"sites": {"Ir": {"isomer_shift_mm_per_s": 0.45, "quadrupole_splitting_mm_per_s": 4.27, "Vzz_1e21_V_per_m2": 24.0, "asymmetry": 0.99}}}, "ground_state": {"method": "r²SCAN", "program": "dft", "energy_above_hull_meV_per_atom": 78, "magnetic_order": "none"}, "notes_on_the_results": {"notes": ["The parameters are for atoms at rest. Velocities are for the γ ray of 73 keV. The splitting has the sign of eQVzz, for the ground level's tabulated quadrupole moment Q of +751 mb (Stone, IAEA, INDC(NDS)-0833, 2021).", "At Ir the asymmetry is so near 1 that the quadrupole splitting and Vzz have no sign.", "By Löwdin's projections in the DFT code, Ir's d orbitals hold 8.09 electrons, and dxy + dx²−y² − (dxz + dyz)/2 − dz² is +0.15, with z along the axis of Vzz. These counts move charge from anions to cations, so they compare only between sites with like neighbours, and to about 0.03 electron. A positive imbalance makes Vzz more positive, but uneven p orbitals, which aren't counted, often outweigh it.", "The isomer shift is against Ir metal, from the density at the nucleus by a straight line that is fitted to the measured shifts of 7 sites. So few sites make the known error itself unsure, and five of them are complex ions, which we calculated in salts of our own choice."]}, "run_times": {"this_property": ["r²SCAN single point with electric field gradients (6 atoms, 17×17×17 k-mesh): 3.4 min on 4 vCPUs (Intel Xeon).", "r²SCAN single point with electric field gradients on a coarser k-mesh as a check (6 atoms, 13×13×13 k-mesh): 32 s on 4 vCPUs (Intel Xeon).", "r²SCAN single point (6 atoms, 10×10×10 k-mesh): 17 s on 4 vCPUs (AMD EPYC).", "Together these used 17 vCPU-minutes."]}}